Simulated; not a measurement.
{"formula": "Li2GeMoN4", "space_group": "I-4", "property": "spin–orbit splittings at the band edges", "method": {"name": "r²SCAN with spin–orbit coupling", "program": "dft", "known_error": "In our tests on 11 semiconductors with no atom heavier than tellurium, r²SCAN's split-off energies were typically 5% under the measured ones (in Carrier and Wei, arXiv:cond-mat/0403409), while its gaps are usually too narrow, and its spin splittings have had only one test against measurement (Sakano et al., arXiv:1205.3005)."}, "notes": ["The bands, and so the gap, were made self-consistent with spin–orbit coupling, with no atom moved.", "Coordinates of k are in the reciprocal axes of the conventional cell.", "The remaining notes are on the crystal's structure and ground state.", "The gap in r²SCAN is typically 20 to 30% too narrow, by our tests."], "values": {"r²SCAN_gap_without_the_coupling_eV": 1.97, "r²SCAN_gap_with_the_coupling_eV": 1.95, "valence_top_at": "near k = (0.06, 0.44, 0)", "conduction_bottom_at": "zone-boundary point k = (0, 0, 1)", "valence_spin_splitting_meV": 37, "conduction_spin_splitting_meV": 0, "conduction_spin_splitting_coefficient_α_eV_Å": "under 0.05"}, "structure": {"cell": {"a": 4.687, "c": 8.615}, "sites": [["Li", "2a", 0, 0, 0], ["Li", "2c", 0, 0.5, 0.25], ["Ge", "2b", 0, 0, 0.5], ["Mo", "2d", 0, 0.5, 0.75], ["N", "8g", 0.2023, 0.2475, 0.6262]], "relaxed_in": "r²SCAN", "starting_structure": "a calculated one from the Alexandria database"}, "ground_state": {"method": "r²SCAN", "program": "dft", "energy_above_hull_meV_per_atom": 65, "magnetic_order": "none"}, "notes_on_the_results": {"notes": ["Without the coupling, neither edge is a threefold level that lies clear of the other bands, so no split-off energy is given.", "Spins at the valence edge: the band's two branches lie 37 meV apart. The edge is a valley away from the k-points at which time reversal makes them meet, so it has no linear coefficient. Of such points the band comes nearest to the edge at the zone-boundary point k = (0, 0, 1), 70 meV lower, near which its branches part by 2αk, with α of 0.38 eV Å across [0 0 1] and next to nothing along it.", "Spins at the conduction edge: the band's two branches lie within 1 meV of each other. Near the zone-boundary point k = (0, 0, 1) they have no splitting that is linear in k, or one with a coefficient under 0.05 eV Å. The fit gives about 0.023, which is too small to be resolved here."]}, "run_times": {"this_property": ["r²SCAN+SOC single point with band energies (8 atoms, 5×5×5 k-mesh, with a search for the band edges over many further k-points): 7 s on 16 vCPUs (Intel Xeon)."]}}